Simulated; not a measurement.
{"material": "NbSn₂ on Si(111)", "family": "metallic compounds on silicon and germanium", "design": {"semiconductor": "Si", "face": "(111)", "contact": "NbSn2"}, "name": "NbSn₂ on Si(111)", "semiconductor": "Si", "semiconductor_face": "(111)", "contact": "NbSn2", "contact_structure": "relaxed from COD 1528219", "contact_space_group": "Fddd", "spin": "none, so any magnetic order is left out", "terminating_element": null, "segregated_element": null, "method": "Periodic cells of alternating semiconductor and contact, each with two interfaces and its own orientation of the contact, which takes the strain. The learned potential PET-MAD chose each cell's endings and arrangement. Our DFT code then relaxed all but the semiconductor's middle in r²SCAN (PAW, 480 eV). A barrier joins r²SCAN's Fermi level to the bulk's HSE06 band edges through the electrostatic potential in that middle, with spin–orbit coupling in the valence edge. It and the interface energy are means of the cell's two interfaces. The interface energy is against the bulk semiconductor and the strained contact, whose strain energy is the learned potential's, at the chemical potentials given, which are in the middle of any range that is left free, and against the pure element for any added atoms. That with no reservoir has each cell at the potentials that favour it least, of those that the two crystals allow. A relaxation has settled once its forces are under 0.12 eV/Å and the next step promises under 0.03 eV, or once they are under 0.35 eV/Å and two steps have gained under 0.03 eV.", "check_against_measurements": {"summary": "This method failed its comparison with measurements on such contacts. Against published barriers of 12 compound contacts on Si and Ge, half of them sputtered nitrides and most with one reading, it was 0.30 eV off (root mean square). The difference between two contacts was 0.36 eV off, which is worse than the 0.26 eV of predicting none, and had the right sign in only 7 of 18 pairs that differ by 0.2 eV or more. Three of the nitrides, including the worst miss, had an amorphous layer at the interface, which the calculation lacks, but it fails without them too. SiGe and interface energies are unchecked. So these values are this method's, and aren't known to be a real contact's.", "properties": {}}, "notes": ["with one cell, the barrier is that of the arrangement found, and another search could give a different one", "every interface is clean and at 0 K; the search lets the outer 3 to 4 Å of each crystal mix, which for a reactive metal can take up most or all of the contact, as that may be only 11 Å thick", "the search is short and can miss the lowest arrangement, and the barriers have no image lowering or band bending", "the k-mesh is shifted to leave out the zone's centre, so states at a band's very edge aren't sampled; a negative barrier means that the Fermi level lies in the band, and its size is rough", "VASP supplied the band edges' small steps from the k-mesh to the true extrema, and the spin–orbit shift"], "electron_barrier_eV": 0.54, "hole_barrier_eV": 0.58, "hse06_band_gap_eV": 1.12, "interface_energy_J_per_m2": 1.51, "interface_energy_with_no_reservoir_J_per_m2": 1.64, "values_are": "means over the cells", "cells_without_a_result": 0, "barrier_standard_error_eV": 0.14, "barrier_standard_error_is": "from the 0.14 eV by which such a contact's cells usually scatter", "chemical_potentials_against_the_elements_eV": {"Si": 0.0, "Nb": -0.3, "Sn": -0.15}, "cells": [{"contact_face": "(001)", "contact_strains_percent": [1.2, 1.1], "area_angstrom2": 115.3, "formula": "Nb35Si144Sn57", "electron_barrier_eV": 0.54, "hole_barrier_eV": 0.58, "interface_energy_J_per_m2": 1.51, "k_mesh": [4, 4, 1], "largest_force_eV_per_angstrom": 0.109, "relaxation_settled": true, "thickest_mixed_layer_angstrom": 0.0, "contact_atoms": 92, "contact_atoms_over_3.6_angstrom_from_the_semiconductors": 62, "structure_from_the_learned_potential": {"lattice_angstrom": [[11.539, 0.0, 0.0], [-5.77, 9.993, 0.0], [2.128, -0.208, 42.406]], "species": ["Sn", "Sn", "Sn", "Sn", "Sn", "Sn", "Sn", "Sn", "Sn", "Sn", "Sn", "Sn", "Sn", "Sn", "Nb", "Nb", "Nb", "Sn", "Sn", "Sn", "Nb", "Nb", "Nb", "Nb", "Nb", "Nb", "Si", "Si", "Si", "Si", "Si", "Si", "Si", "Si", "Si", "Si", "Si", "Si", "Si", "Si", "Si", "Si", "Si", "Si", "Si", "Si", "Si", "Si", "Si", "Si", "Si", "Si", "Si", "Si", "Si", "Si", "Si", "Si", "Si", "Si", "Si", "Si", "Si", "Si", "Si", "Si", "Si", "Si", "Si", "Si", "Si", "Si", "Si", "Si", "Si", "Si", "Si", "Si", "Si", "Si", "Si", "Si", "Si", "Si", "Si", "Si", "Si", "Si", "Si", "Si", "Si", "Si", "Si", "Si", "Si", "Si", "Si", "Si", "Si", "Si", "Si", "Si", "Si", "Si", "Si", "Si", "Si", "Si", "Si", "Si", "Si", "Si", "Si", "Si", "Si", "Si", "Si", "Si", "Si", "Si", "Si", "Si", "Si", "Si", "Si", "Si", "Si", "Si", "Si", "Si", "Si", "Si", "Si", "Si", "Si", "Si", "Si", "Si", "Si", "Si", "Si", "Si", "Si", "Si", "Si", "Si", "Si", "Si", "Si", "Si", "Si", "Si", "Si", "Si", "Si", "Si", "Si", "Si", "Si", "Si", "Si", "Si", "Si", "Si", "Si", "Si", "Si", "Si", "Si", "Si", "Nb", "Nb", "Nb", "Sn", "Nb", "Sn", "Sn", "Nb", "Nb", "Nb", "Nb", "Nb", "Nb", "Sn", "Sn", "Sn", "Sn", "Sn", "Sn", "Sn", "Sn", "Sn", "Sn", "Sn", "Sn", "Sn", "Sn", "Sn", "Sn", "Nb", "Nb", "Nb", "Nb", "Nb", "Nb", "Nb", "Nb", "Sn", "Sn", "Sn", "Sn", "Sn", "Sn", "Sn", "Sn", "Sn", "Sn", "Sn", "Sn", "Sn", "Sn", "Sn", "Sn", "Sn", "Nb", "Nb", "Nb", "Nb", "Nb", "Nb", "Nb", "Nb", "Sn", "Sn", "Sn", "Sn"], "cartesian_positions_angstrom": [[7.022, 4.022, -19.526], [-0.851, 12.473, -21.176], [10.032, 0.768, -16.358], [1.426, 2.519, -16.232], [4.009, 7.633, -16.276], [6.946, 2.6, -16.193], [7.112, 5.717, -16.161], [4.315, 0.764, -16.208], [1.222, 6.025, -16.022], [-1.462, 7.567, -16.018], [-4.382, 9.219, -14.82], [4.181, 4.23, -14.627], [1.273, 9.157, -14.552], [-1.509, 4.34, -14.509], [-0.073, 1.682, -13.943], [4.297, 9.252, -13.951], [1.319, 4.214, -13.781], [8.601, 1.71, -13.691], [5.655, 6.768, -13.679], [2.768, 1.74, -13.56], [7.02, 4.195, -13.669], [-1.611, 9.206, -13.643], [2.799, 6.774, -13.669], [-3.002, 6.774, -13.568], [5.647, 1.799, -13.565], [-0.131, 6.741, -13.303], [-5.746, 9.993, -11.721], [-3.655, 8.795, -11.689], [0.054, 2.487, -11.549], [3.659, 8.725, -11.544], [0.003, 8.91, -11.486], [1.894, 5.527, -11.468], [-1.898, 5.56, -11.456], [5.966, 5.466, -11.33], [4.004, 2.131, -11.229], [7.668, 2.243, -11.264], [3.92, 6.568, -10.702], [2.021, 3.318, -10.608], [-1.895, 3.373, -10.577], [1.91, 9.964, -10.58], [-3.749, 6.718, -10.576], [0.021, 6.68, -10.559], [-1.912, 9.9, -10.538], [5.815, 3.33, -10.456], [5.741, 10.018, -8.511], [3.859, 6.641, -8.305], [1.946, 3.33, -8.239], [9.61, 3.344, -8.226], [1.92, 9.993, -8.23], [-3.836, 6.703, -8.22], [0.008, 6.672, -8.221], [-1.944, 9.973, -8.195], [5.783, 3.328, -8.129], [5.755, 7.847, -7.518], [1.855, 1.079, -7.502], [9.654, 1.095, -7.489], [1.953, 7.765, -7.476], [0.014, 4.437, -7.464], [3.853, 4.448, -7.442], [7.7, 4.471, -7.438], [5.76, 1.091, -7.437], [-1.914, 7.773, -7.433], [7.693, 4.442, -5.104], [5.77, 7.773, -5.104], [9.616, 1.11, -5.104], [0.0, 4.442, -5.104], [-1.923, 7.773, -5.104], [1.923, 1.11, -5.104], [3.846, 4.442, -5.104], [1.923, 7.773, -5.104], [5.77, 1.11, -5.104], [-1.923, 5.552, -4.318], [-3.846, 8.883, -4.318], [0.0, 2.221, -4.318], [1.923, 5.552, -4.318], [0.0, 8.883, -4.318], [3.846, 2.221, -4.318], [5.77, 5.552, -4.318], [3.846, 8.883, -4.318], [7.693, 2.221, -4.318], [-1.923, 5.552, -1.963], [-3.846, 8.883, -1.963], [0.0, 2.221, -1.963], [1.923, 5.552, -1.963], [0.0, 8.883, -1.963], [3.846, 2.221, -1.963], [5.77, 5.552, -1.963], [3.846, 8.883, -1.963], [7.693, 2.221, -1.963], [0.0, 6.662, -1.178], [-1.923, 9.993, -1.178], [1.923, 3.331, -1.178], [3.846, 6.662, -1.178], [1.923, 9.993, -1.178], [5.77, 3.331, -1.178], [-3.846, 6.662, -1.178], [0.0, 0.0, -1.178], [-1.923, 3.331, -1.178], [0.0, 6.662, 1.178], [-1.923, 9.993, 1.178], [1.923, 3.331, 1.178], [3.846, 6.662, 1.178], [1.923, 9.993, 1.178], [5.77, 3.331, 1.178], [-3.846, 6.662, 1.178], [5.77, 9.993, 1.178], [-1.923, 3.331, 1.178], [1.923, 7.773, 1.963], [5.77, 1.11, 1.963], [3.846, 4.442, 1.963], [5.77, 7.773, 1.963], [9.616, 1.11, 1.963], [7.693, 4.442, 1.963], [-1.923, 7.773, 1.963], [1.923, 1.11, 1.963], [0.0, 4.442, 1.963], [1.923, 7.773, 4.318], [5.77, 1.11, 4.318], [3.846, 4.442, 4.318], [5.77, 7.773, 4.318], [9.616, 1.11, 4.318], [7.693, 4.442, 4.318], [-1.923, 7.773, 4.318], [1.923, 1.11, 4.318], [0.0, 4.442, 4.318], [3.846, 8.883, 5.104], [7.693, 2.221, 5.104], [5.77, 5.552, 5.104], [-3.846, 8.883, 5.104], [0.0, 2.221, 5.104], [-1.923, 5.552, 5.104], [0.0, 8.883, 5.104], [3.846, 2.221, 5.104], [1.923, 5.552, 5.104], [7.653, 2.239, 7.431], [-3.843, 8.879, 7.44], [-1.943, 5.55, 7.434], [3.885, 8.85, 7.454], [-0.039, 8.875, 7.45], [5.734, 5.513, 7.482], [3.76, 2.293, 7.514], [0.048, 2.289, 7.496], [1.94, 5.502, 7.52], [1.934, 9.977, 8.027], [7.657, 6.65, 8.176], [0.031, 0.032, 8.176], [3.819, 0.045, 8.215], [9.582, 3.33, 8.192], [-0.006, 6.645, 8.209], [5.744, 3.302, 8.325], [3.854, 6.66, 8.354], [1.902, 3.356, 8.545], [7.784, 0.023, 10.302], [7.654, 6.619, 10.489], [-5.56, 9.956, 10.527], [-2.014, 9.976, 10.585], [9.559, 3.346, 10.548], [-0.103, 6.571, 10.544], [5.808, 3.108, 10.733], [3.908, 6.749, 10.768], [9.776, 1.082, 10.961], [-2.019, 7.74, 11.338], [5.934, 7.838, 11.55], [1.392, 8.077, 11.498], [7.68, 4.49, 11.543], [5.815, 0.077, 11.672], [-0.193, 4.435, 11.592], [4.399, 4.664, 11.848], [1.946, 0.707, 11.986], [2.035, 3.216, 11.986], [7.632, 1.879, 12.2], [3.666, 8.925, 12.298], [4.359, 1.919, 12.618], [-3.805, 6.67, 13.7], [-2.258, 9.216, 13.726], [10.483, 1.518, 13.699], [2.252, 6.73, 13.776], [6.281, 4.146, 13.86], [-5.146, 9.167, 13.92], [-2.381, 4.082, 13.914], [0.745, 9.2, 13.936], [0.512, 4.085, 14.005], [3.384, 4.176, 14.132], [4.981, 6.66, 14.937], [-0.795, 6.647, 13.988], [2.204, 1.652, 14.938], [7.578, 1.681, 14.995], [4.878, 0.008, 16.268], [-3.883, 8.519, 16.462], [5.108, 3.075, 16.187], [7.795, 4.856, 16.427], [1.97, 8.451, 16.425], [4.942, 9.994, 16.401], [-0.93, 3.365, 16.488], [1.514, 5.2, 16.444], [7.903, 1.757, 17.91], [4.994, 6.792, 17.941], [1.951, 1.497, 17.971], [-1.288, 6.994, 16.826], [4.864, 1.642, 18.75], [2.05, 6.759, 18.804], [-0.801, 1.652, 18.837], [-3.717, 6.596, 18.796], [-2.233, 9.094, 18.857], [0.56, 4.098, 19.087], [3.516, 9.162, 18.782], [6.372, 4.122, 18.942], [0.758, 9.506, 19.505], [3.453, 4.197, 18.359], [-5.15, 9.106, 19.741], [-2.381, 3.96, 19.775], [-0.85, 6.498, 19.531], [3.384, 0.668, 21.314], [2.459, 5.102, 21.105], [9.509, 0.636, 21.34], [6.325, 5.916, 21.302], [4.551, 3.316, 21.184], [3.575, 7.683, 21.345], [0.623, 2.244, 21.348], [-2.606, 7.647, 21.548], [3.334, 4.084, 23.807], [0.475, 8.982, 22.621], [-0.119, 5.388, 21.95], [-5.241, 9.043, 22.918], [2.001, 1.538, 23.768], [-0.996, 6.711, 24.051], [7.799, 1.417, 23.769], [4.844, 6.568, 23.767], [4.953, 1.586, 23.708], [1.927, 6.606, 23.809], [-0.871, 1.506, 23.866], [-3.834, 6.519, 23.884], [6.455, 3.997, 24.714], [3.429, 9.014, 24.761], [0.358, 4.021, 24.907], [-2.371, 9.137, 24.638]]}, "structure_relaxed_in_r2scan": {"lattice_angstrom": [[11.539, 0.0, 0.0], [-5.77, 9.993, 0.0], [2.127, -0.121, 42.475]], "species": ["Sn", "Sn", "Sn", "Sn", "Sn", "Sn", "Sn", "Sn", "Sn", "Sn", "Sn", "Sn", "Sn", "Sn", "Nb", "Nb", "Nb", "Sn", "Sn", "Sn", "Nb", "Nb", "Nb", "Nb", "Nb", "Nb", "Si", "Si", "Si", "Si", "Si", "Si", "Si", "Si", "Si", "Si", "Si", "Si", "Si", "Si", "Si", "Si", "Si", "Si", "Si", "Si", "Si", "Si", "Si", "Si", "Si", "Si", "Si", "Si", "Si", "Si", "Si", "Si", "Si", "Si", "Si", "Si", "Si", "Si", "Si", "Si", "Si", "Si", "Si", "Si", "Si", "Si", "Si", "Si", "Si", "Si", "Si", "Si", "Si", "Si", "Si", "Si", "Si", "Si", "Si", "Si", "Si", "Si", "Si", "Si", "Si", "Si", "Si", "Si", "Si", "Si", "Si", "Si", "Si", "Si", "Si", "Si", "Si", "Si", "Si", "Si", "Si", "Si", "Si", "Si", "Si", "Si", "Si", "Si", "Si", "Si", "Si", "Si", "Si", "Si", "Si", "Si", "Si", "Si", "Si", "Si", "Si", "Si", "Si", "Si", "Si", "Si", "Si", "Si", "Si", "Si", "Si", "Si", "Si", "Si", "Si", "Si", "Si", "Si", "Si", "Si", "Si", "Si", "Si", "Si", "Si", "Si", "Si", "Si", "Si", "Si", "Si", "Si", "Si", "Si", "Si", "Si", "Si", "Si", "Si", "Si", "Si", "Si", "Si", "Si", "Nb", "Nb", "Nb", "Sn", "Nb", "Sn", "Sn", "Nb", "Nb", "Nb", "Nb", "Nb", "Nb", "Sn", "Sn", "Sn", "Sn", "Sn", "Sn", "Sn", "Sn", "Sn", "Sn", "Sn", "Sn", "Sn", "Sn", "Sn", "Sn", "Nb", "Nb", "Nb", "Nb", "Nb", "Nb", "Nb", "Nb", "Sn", "Sn", "Sn", "Sn", "Sn", "Sn", "Sn", "Sn", "Sn", "Sn", "Sn", "Sn", "Sn", "Sn", "Sn", "Sn", "Sn", "Nb", "Nb", "Nb", "Nb", "Nb", "Nb", "Nb", "Nb", "Sn", "Sn", "Sn", "Sn"], "cartesian_positions_angstrom": [[6.697, 4.217, -19.458], [-0.965, 12.22, -21.32], [9.961, 0.768, -16.404], [1.335, 2.488, -16.26], [4.056, 7.64, -16.323], [6.929, 2.619, -16.271], [7.154, 5.792, -16.214], [4.328, 0.775, -16.265], [1.182, 6.007, -16.062], [-1.559, 7.512, -16.114], [-4.447, 9.227, -14.882], [4.126, 4.212, -14.638], [1.263, 9.106, -14.606], [-1.525, 4.309, -14.533], [-0.097, 1.669, -13.932], [4.27, 9.262, -13.994], [1.293, 4.182, -13.814], [8.536, 1.701, -13.689], [5.626, 6.769, -13.726], [2.726, 1.677, -13.553], [6.967, 4.19, -13.767], [-1.612, 9.164, -13.769], [2.772, 6.771, -13.735], [-3.011, 6.718, -13.548], [5.546, 1.755, -13.588], [-0.118, 6.704, -13.344], [-5.73, 9.927, -11.785], [-3.596, 8.804, -11.712], [0.058, 2.455, -11.535], [3.653, 8.724, -11.569], [-0.07, 8.939, -11.543], [1.877, 5.542, -11.527], [-1.865, 5.583, -11.445], [5.965, 5.461, -11.358], [4.025, 2.174, -11.238], [7.672, 2.241, -11.236], [3.903, 6.576, -10.693], [2.009, 3.328, -10.598], [-1.881, 3.38, -10.584], [1.875, 9.941, -10.611], [-3.744, 6.724, -10.57], [0.02, 6.72, -10.562], [-1.915, 9.948, -10.488], [5.822, 3.357, -10.394], [5.759, 10.018, -8.469], [3.87, 6.648, -8.298], [1.951, 3.336, -8.237], [9.632, 3.34, -8.237], [1.918, 9.986, -8.254], [-3.828, 6.7, -8.213], [0.033, 6.671, -8.214], [-1.943, 9.987, -8.16], [5.793, 3.344, -8.087], [5.765, 7.836, -7.522], [1.868, 1.099, -7.492], [9.645, 1.093, -7.508], [1.961, 7.772, -7.466], [0.02, 4.44, -7.463], [3.847, 4.46, -7.436], [7.731, 4.473, -7.439], [5.774, 1.092, -7.436], [-1.9, 7.772, -7.433], [7.693, 4.442, -5.104], [5.77, 7.773, -5.104], [9.616, 1.11, -5.104], [0.0, 4.442, -5.104], [-1.923, 7.773, -5.104], [1.923, 1.11, -5.104], [3.846, 4.442, -5.104], [1.923, 7.773, -5.104], [5.77, 1.11, -5.104], [-1.923, 5.552, -4.318], [-3.846, 8.883, -4.318], [0.0, 2.221, -4.318], [1.923, 5.552, -4.318], [0.0, 8.883, -4.318], [3.846, 2.221, -4.318], [5.77, 5.552, -4.318], [3.846, 8.883, -4.318], [7.693, 2.221, -4.318], [-1.923, 5.552, -1.963], [-3.846, 8.883, -1.963], [0.0, 2.221, -1.963], [1.923, 5.552, -1.963], [0.0, 8.883, -1.963], [3.846, 2.221, -1.963], [5.77, 5.552, -1.963], [3.846, 8.883, -1.963], [7.693, 2.221, -1.963], [0.0, 6.662, -1.178], [-1.923, 9.993, -1.178], [1.923, 3.331, -1.178], [3.846, 6.662, -1.178], [1.923, 9.993, -1.178], [5.77, 3.331, -1.178], [-3.846, 6.662, -1.178], [0.0, 0.0, -1.178], [-1.923, 3.331, -1.178], [0.0, 6.662, 1.178], [-1.923, 9.993, 1.178], [1.923, 3.331, 1.178], [3.846, 6.662, 1.178], [1.923, 9.993, 1.178], [5.77, 3.331, 1.178], [-3.846, 6.662, 1.178], [5.77, 9.993, 1.178], [-1.923, 3.331, 1.178], [1.923, 7.773, 1.963], [5.77, 1.11, 1.963], [3.846, 4.442, 1.963], [5.77, 7.773, 1.963], [9.616, 1.11, 1.963], [7.693, 4.442, 1.963], [-1.923, 7.773, 1.963], [1.923, 1.11, 1.963], [0.0, 4.442, 1.963], [1.923, 7.773, 4.318], [5.77, 1.11, 4.318], [3.846, 4.442, 4.318], [5.77, 7.773, 4.318], [9.616, 1.11, 4.318], [7.693, 4.442, 4.318], [-1.923, 7.773, 4.318], [1.923, 1.11, 4.318], [0.0, 4.442, 4.318], [3.846, 8.883, 5.104], [7.693, 2.221, 5.104], [5.77, 5.552, 5.104], [-3.846, 8.883, 5.104], [0.0, 2.221, 5.104], [-1.923, 5.552, 5.104], [0.0, 8.883, 5.104], [3.846, 2.221, 5.104], [1.923, 5.552, 5.104], [7.659, 2.249, 7.439], [-3.842, 8.895, 7.434], [-1.939, 5.559, 7.442], [3.885, 8.852, 7.449], [-0.042, 8.874, 7.446], [5.725, 5.527, 7.473], [3.763, 2.282, 7.486], [0.034, 2.284, 7.493], [1.932, 5.513, 7.517], [1.927, 9.983, 8.041], [7.652, 6.659, 8.171], [0.022, 0.035, 8.188], [3.828, 0.054, 8.207], [9.584, 3.348, 8.224], [-0.009, 6.648, 8.227], [5.727, 3.302, 8.292], [3.846, 6.665, 8.351], [1.894, 3.357, 8.493], [7.766, 0.008, 10.316], [7.633, 6.612, 10.497], [-5.54, 9.966, 10.537], [-2.038, 9.986, 10.56], [9.556, 3.387, 10.589], [-0.13, 6.568, 10.568], [5.778, 3.118, 10.658], [3.943, 6.739, 10.756], [9.766, 1.105, 10.906], [-2.044, 7.762, 11.348], [5.947, 7.842, 11.592], [1.369, 8.078, 11.515], [7.589, 4.475, 11.538], [5.784, 0.022, 11.699], [-0.176, 4.451, 11.63], [4.405, 4.645, 11.863], [1.966, 0.692, 12.037], [2.033, 3.189, 12.065], [7.594, 1.874, 12.152], [3.674, 8.954, 12.176], [4.373, 1.9, 12.564], [-3.726, 6.676, 13.705], [-2.226, 9.211, 13.724], [10.555, 1.479, 13.639], [2.362, 6.768, 13.755], [6.294, 4.181, 13.877], [-5.109, 9.133, 13.992], [-2.366, 4.053, 13.896], [0.83, 9.221, 13.928], [0.537, 4.082, 14.044], [3.411, 4.192, 14.169], [5.057, 6.647, 14.989], [-0.729, 6.659, 14.038], [2.198, 1.67, 14.918], [7.643, 1.691, 14.942], [4.905, -0.135, 16.352], [-3.846, 8.567, 16.497], [5.088, 2.99, 16.201], [7.739, 4.748, 16.432], [1.979, 8.496, 16.475], [4.927, 9.973, 16.427], [-0.893, 3.304, 16.465], [1.557, 5.262, 16.422], [7.863, 1.656, 17.925], [5.036, 6.775, 17.934], [1.982, 1.498, 17.953], [-1.49, 6.791, 16.826], [4.942, 1.568, 18.811], [2.124, 6.734, 18.799], [-0.79, 1.661, 18.834], [-3.725, 6.576, 18.831], [-2.281, 9.109, 18.896], [0.562, 4.142, 19.05], [3.52, 9.153, 18.831], [6.398, 4.082, 18.924], [0.712, 9.249, 19.86], [3.475, 4.15, 18.321], [-5.155, 9.102, 19.814], [-2.388, 3.979, 19.766], [-0.668, 6.687, 19.464], [3.44, 0.632, 21.362], [2.397, 5.199, 21.118], [9.502, 0.757, 21.349], [6.343, 5.898, 21.343], [4.535, 3.409, 21.148], [3.614, 7.744, 21.417], [0.724, 2.184, 21.294], [-2.548, 7.583, 21.519], [3.344, 4.112, 23.761], [0.532, 9.037, 22.868], [-0.268, 4.966, 21.865], [-5.229, 9.094, 22.911], [1.992, 1.571, 23.792], [-0.964, 6.624, 23.917], [7.771, 1.554, 23.809], [4.831, 6.637, 23.824], [4.895, 1.627, 23.753], [1.948, 6.594, 23.848], [-0.891, 1.613, 23.848], [-3.837, 6.606, 23.888], [6.339, 4.073, 24.884], [3.408, 9.111, 24.79], [0.38, 4.057, 24.956], [-2.336, 9.134, 24.663]]}}], "notes_on_the_results": {"notes": ["the search could add or remove atoms at the chemical potentials given, as if from a reservoir, and the interface energy includes what that gained; had the two crystals been their only source, with pure elements left over, the same cells would give 1.64 J/m², or less if those elements reacted in turn"]}, "run_times": ["structure search with the learned potential PET-MAD, 3 runs (174 to 236 atoms): 811 to 1,466 s each on 16 vCPUs (AMD EPYC, Intel Xeon).", "r²SCAN relaxation in our DFT code (236 atoms): 342 s on 60 vCPUs (AMD EPYC).", "r²SCAN single point in our DFT code (236 atoms): 982 s on 60 vCPUs (AMD EPYC)."]}